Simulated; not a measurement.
{"formula": "NdBO3", "space_group": "Pnma", "property": "lattice thermal conductivity", "of": {"temperature_K": 300}, "method": {"name": "the phonons' Boltzmann equation with three-phonon, four-phonon and isotope scattering, and wave-like tunnelling between branches, on forces from r²SCAN", "program": "Our DFT code, phono3py 4.13 and FourPhonon 1.3, with our own scripts for the force constants", "known_error": "In our test of r²SCAN near 300 K on 44 crystals that are bonded in three dimensions, it lay typically 13% above single crystals' measured values and 50% above polycrystals', and one in ten was off by a factor of 2."}, "notes": ["The conductivity is a mean over directions, for the perfect lattice as it is at 0 K, whether or not that survives to this temperature.", "The force constants were fitted to the forces in 70 randomly displaced supercells, with Born charges found by perturbation theory in our DFT code with r²SCAN.", "The strongest bonds set the cubic forces' share, which says little of a loosely held atom.", "The carriers' medians are weighted by the heat that each mode carries, and that of the free path needn't be the product of the other two. These medians follow whichever modes still carry the heat, so more scattering can raise them.", "Branches are counted from the lowest at each wavevector.", "The phonons' mesh has 315 wavevectors, and a listed mode's share of the heat is that of all its equivalent wavevectors together. The modes nearest Γ also stand for the longer waves that the mesh misses, so their shares, and those of the lowest frequencies, depend on the mesh.", "Tunnelling between branches is in the conductivity, and is left out of the shares of the heat and of the medians.", "The 4f levels of Nd, which scatter phonons and hold heat in a real crystal, are left out.", "An element's sites are numbered in the order in which the structure lists them.", "Wavevectors q are in the reciprocal axes of the conventional cell.", "Our tests of these vibrations against measurement had no crystal with a partly filled 4f shell in the core.", "The remaining notes are on the crystal's structure and ground state.", "Nd is calculated as trivalent, with its 4f electrons held in the core, so their moment and levels are left out. Its PAW file is pslibrary's, regenerated with an added f projector that was set by agreement with VASP.", "The gap in r²SCAN is usually too narrow, but the 4f levels that are left out, above all Pr's and Tb's, can really lie inside a wide gap, and make the real one narrower still."], "structure": {"cell": {"a": 5.744, "b": 5.048, "c": 8.1}, "sites": [["Nd", "4c", 0.2422, 0.25, 0.0848], ["B", "4c", 0.0832, 0.25, 0.7377], ["O", "4c", 0.099, 0.25, 0.5696], ["O", "8d", 0.0876, 0.0157, 0.8235]], "relaxed_in": "r²SCAN", "starting_structure": "a measured one from the Crystallography Open Database"}, "values": {"conductivity_W_per_m_K": 3.8, "conductivity_by_axis_W_per_m_K": {"a": 3.9, "b": 3.8, "c": 3.9}, "isotopically_pure_conductivity_W_per_m_K": 4.3, "conductivity_in_100_nm_grains_W_per_m_K": 3.0, "conductivity_by_axis_within_one_100_nm_grain_W_per_m_K": {"a": 2.7, "b": 3.1, "c": 3.0}, "frequency_below_which_heat_is_carried_in_100_nm_grains_cm-1": {"50%": 79, "90%": 257}, "percent_of_heat_by_the_lowest_three_branches_in_100_nm_grains": 58, "lattice_thermal_diffusivity_mm2_per_s": 1.6, "isochoric_heat_capacity_MJ_per_m3_K": 2.34, "heat_carriers": {"median_free_path_nm": 19, "median_speed_km_per_s": 3.0, "median_lifetime_ps": 5.4, "percent_of_heat_capacity_that_carries_half_the_heat": 1.1}, "frequency_below_which_heat_is_carried_cm-1": {"50%": 68, "90%": 237}, "percent_of_heat_by_frequency_cm-1": {"0 to 50": 35, "50 to 100": 35, "100 to 150": 12, "150 to 200": 5, "200 to 250": 5, "250 to 300": 4, "over 300": 4}, "percent_of_heat_by_branch": {"1": 22, "2": 21, "3": 24, "4": 1, "5": 4, "6": 1, "7 to 60": 26}, "modes_that_carry_the_most_heat": [{"branch": 3, "at": "q = (1/7, 0, 0)", "equivalent_wavevectors": 2, "frequency_cm-1": 42, "speed_km_per_s": 5.0, "lifetime_ps": 42, "percent_of_heat": 6.7}, {"branch": 3, "at": "q = (0, 0, 1/5)", "equivalent_wavevectors": 2, "frequency_cm-1": 47, "speed_km_per_s": 5.7, "lifetime_ps": 15, "percent_of_heat": 3.0}, {"branch": 3, "at": "q = (1/7, 0, 1/5)", "equivalent_wavevectors": 4, "frequency_cm-1": 68, "speed_km_per_s": 5.5, "lifetime_ps": 7.9, "percent_of_heat": 2.4}, {"branch": 1, "at": "q = (1/7, 1/9, 0)", "equivalent_wavevectors": 4, "frequency_cm-1": 37, "speed_km_per_s": 3.1, "lifetime_ps": 24, "percent_of_heat": 2.4}, {"branch": 2, "at": "q = (0, 1/9, 0)", "equivalent_wavevectors": 2, "frequency_cm-1": 26, "speed_km_per_s": 3.6, "lifetime_ps": 32, "percent_of_heat": 2.1}, {"branch": 1, "at": "q = (1/7, 0, 1/5)", "equivalent_wavevectors": 4, "frequency_cm-1": 29, "speed_km_per_s": 2.5, "lifetime_ps": 33, "percent_of_heat": 2.1}, {"branch": 3, "at": "q = (1/7, 1/9, 1/5)", "equivalent_wavevectors": 8, "frequency_cm-1": 79, "speed_km_per_s": 5.2, "lifetime_ps": 4.2, "percent_of_heat": 2.1}, {"branch": 3, "at": "q = (0, 1/9, 1/5)", "equivalent_wavevectors": 4, "frequency_cm-1": 69, "speed_km_per_s": 6.0, "lifetime_ps": 5.7, "percent_of_heat": 2.1}], "heat_capacity_weighted_anharmonic_linewidth_percent_of_frequency": 2.9, "cubic_forces_at_classical_thermal_displacements_percent_of_harmonic": 13, "four_phonon_percent_of_heat_carrying_phonons_scattering": 7, "tunnelling_percent_of_conductivity": 9}, "ground_state": {"method": "r²SCAN", "program": "our DFT code", "energy_above_hull_meV_per_atom": 0, "magnetic_order_without_4f_moments": "none"}, "notes_on_the_results": {"notes": ["The conductivity would be 7% higher without four-phonon scattering, and 1% lower in the relaxation-time approximation.", "Our own correction for the longest sound waves, which phono3py's mesh samples poorly, gives 15% of the conductivity.", "The grains' walls are taken to scatter every phonon. The conductivity in grains includes 0.35 W/(m K) of tunnelling, which was calculated again with the walls' scattering added to the modes' widths. The values by axis within one grain include tunnelling.", "Tunnelling isn't calculated again for the mean values without four-phonon scattering and with one isotope of each element, but is held at 0.35 W/(m K).", "By the fitted force constants, the lowest optical mode at Γ is 104 cm⁻¹, moving the atoms mostly along b, with 83% of its kinetic energy on Nd and 13% on O (13% on O2); and the lowest mode of the waves that double the cell, at q = (0, 0, 1/2), is 67 cm⁻¹, moving the atoms mostly along b, with 79% of its kinetic energy on Nd and 17% on O (13% on O2). A mode can be low because its atoms are heavy, so these shares needn't show which atom is held most loosely.", "A separate calculation of its harmonic spectrum, by frozen waves, found no imaginary mode at its own wavevectors."]}, "run_times": {"this_property": ["Drawing of randomly displaced supercells: 2 s on 4 vCPUs (AMD EPYC).", "Our DFT code, r²SCAN single point, 68 runs: from 8 s (80 atoms, 4 k-points) to 28 s (100 atoms, 2×2×2 k-mesh) on 16 vCPUs (AMD EPYC), summing to 16 min.", "Our DFT code, r²SCAN single point, 6 runs (60 atoms, 6 k-points): 18 to 21 s each on 4 vCPUs (AMD EPYC), summing to 1.9 min.", "Our DFT code, r²SCAN DFPT permittivity and Born charges with their ground state (20 atoms, 36 k-points, 144-point k-mesh for the field's response in a reduced basis): 80 s on 16 vCPUs (AMD EPYC).", "phono3py and FourPhonon, phonon Boltzmann transport with three-phonon scattering and randomly sampled four-phonon processes, after a fit of force constants to given forces (20 atoms, 315 three-phonon q-points): 6.5 min on 16 vCPUs (AMD EPYC).", "Together these used 6.5 vCPU-hours."]}}